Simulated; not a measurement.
{"title": "A matched pair for the selective deposition of Ru: Ru(PhEt)(Et-chd), with no inhibitor, on Ru(0001) and on hydroxylated cristobalite", "precursor": "Ru(PhEt)(Et-chd) [(1-ethyl-1,4-cyclohexadiene)(ethylbenzene)ruthenium]", "co-reactant": "H₂ [hydrogen]", "series": ["Selective deposition: each precursor, with no inhibitor, on two surfaces. The first is bare Ru(0001), and the second is α-cristobalite SiO₂(101) with 4.9 single silanols per nm²", "Selective deposition: Ru(PhEt)(Et-chd) [(1-ethyl-1,4-cyclohexadiene)(ethylbenzene)ruthenium], with no inhibitor, on two surfaces. The first is bare Ru(0001), and the second is each member in turn"], "method": "Plane-wave PAW DFT, on periodic slabs. Learned potentials quenched any glass and proposed the poses and paths, and r²SCAN+rVV10 refined the lowest, so it gives the structures, bond lengths and charges. The other functionals' energies are single points on those structures, with hybrids only where the slab has a gap. A lower pose or path may exist, and only a few sorts of first reaction were searched.", "known_errors": "Such calculations failed our test of whether they predict a measured selectivity. A kinetic rule, which we fixed beforehand, turned their energies into a call of growth on one surface, on the other, or with no selectivity. It was right for 22 of 50 published cases (44%), where always saying “no selectivity” is right for 25. Of the 25 selective cases it got 6 and had 3 backwards, and it called 9 of the other 25 selective. Where all the functionals agreed it was right for 19 of 38. On 24 further cases it got 11, as does that same guess. This tests the slabs, the energies and that rule together, and says nothing of any one energy's accuracy. The simpler comparisons of rates that are given here weren't tested themselves, and neither they nor the methods' agreement should be read as a forecast of whether or where a film grows. Each surface is one small, ideal patch, which is taken to stay as it is. A rate is that of the most reactive site that was found, however scarce, so a face with few such sites can seem as reactive as one with many. Steps, grain boundaries, dirt, later reactions, the precursor's decomposition in the gas and the growth of nuclei are left out, so a ratio of first steps' rates isn't a film's selectivity. This method's transition states missed our check against measurements: r²SCAN+rVV10 put 18 of 19, mostly of small molecules on silicon and metals, lower against the gas than experiments do, and was off by 0.38 eV on average (76% of their mean size, or 3.7 decades in a rate at 250 °C), and rev-vdW-DF2 by 0.30 eV (59%). A second check judged r²SCAN+rVV10's mean errors by pass marks that we fixed beforehand. Its measurements are mostly of small molecules, and its desorptions mostly of weakly bound ones, near 200 K. The 55 free-energy barriers to desorption from metals were 22% off, mostly too high, which passes, but is no better than guessing one value for all (rev-vdW-DF2 was 30% off, mostly too low, and misses). Without Au and Ag r²SCAN+rVV10's error is 32%, which would miss. The 31 on bare oxides and graphite were 18% off, which passes (rev-vdW-DF2 was 29% off, and misses). The 20 prefactors of desorption were 1.5 decades off, mostly too high, which only just passes, but is no better than guessing one value for all. The 16 free-energy barriers to a first reaction on metals were 26% off, mostly too low, which misses (rev-vdW-DF2 was 26% off, mostly too low, and misses). The 14 free-energy barriers to a layer's decomposition on metals were 51% off, mostly too high, which misses, and is no better than guessing one value for all (rev-vdW-DF2 was 50% off, and misses). The worst was four times too high, in a perfect layer that left its fragments no free site, and 3 more layers gave no value. The 10 chances that a precursor reacts at a collision were 4.2 decades off, too high in 8, which misses, and is no better than guessing one value for all (rev-vdW-DF2 was 4.0 decades off, too high in 8, and misses). About half of those references are our estimates from the dose that saturates a face, whereas the calculation is for its best site. The 12 chances that H₂ or CH₄ reacts at a collision with a metal were 1.6 decades off, too high in 12, which passes (rev-vdW-DF2 was 1.0 decades off, too high in 10, and passes). The 43 full layers' densities were 27% off, which misses. On metals the outcome was right for 42 of 43 molecules that react on heating, and 18 of 27 that leave whole, which misses. Another 5 of its slowest cases hadn't ended. No rate was checked for a precursor of Mo, Ru or Hf, on a native oxide, or for any precursor on a layer.", "definitions": "Energies are electronic ones, in eV, with no zero-point term. A binding energy, a top and a reaction energy count from the surface and the molecule apart, and are negative where they lie lower. A reaction's top is its highest saddle, or what stands in for one, and its products may lie higher still. Its barrier is that top above the whole molecule's bound state, as it's given. No barrier was searched between that state and the gas or a path's start, so the desorption barrier is taken as the binding's size. A reaction's values are those of the site where its path was followed, and its product may lie lower at another. A table of the fastest reaction's rates takes each method's own fastest at each temperature. A star marks what is bound to the surface, and ·H a molecule or ligand that has taken up a hydrogen.", "rates": {"about": "Rates are by transition-state theory, from each named method's energies on r²SCAN+rVV10's structures, with a value for each temperature. The spread is the range of the methods' logarithms. rev-vdW-DF2 and optB88-vdW are close kin, so their agreement shows little. Gases are ideal, with their translation, rigid rotation, symmetry number and spin. Calculated vibrations are r²SCAN+rVV10's harmonic ones, of the whole molecule and of the surface's light atoms that it engages. A small imaginary one counts as real, and any under 50 cm⁻¹ is raised to that. Estimated vibrations come from a rule of ours, which turns a gas's rigid motions into soft vibrations and is fitted to calculated ones, so their prefactors are only typical ones. On 919 calculated states, most of them outside that fit, it misses the free energy's thermal part by 12% on average (about 13-fold in a rate at 280 °C), and by far more with bulky ligands, so it's shifted to match a like calculated state where there is one. Every site is taken to cover 0.2 nm², to match the calculated one, to ignore its neighbours and to trap each molecule that strikes it while it's empty. Desorption follows from that by detailed balance. “At once” marks a constant over kT/h, about 10¹³ s⁻¹, where this theory fails and no spread is given. A reaction's rate is how fast an unreacted site is converted for good, if that were its only reaction. A product can fall back until its by-product leaves, or until a further step uses it up, which is assumed to take a second. Only the time that a site spends unreacted is counted, so a rate can exceed that step's. An H atom that splits off an arriving molecule on a metal is assumed not to return. The rate includes the wait for a molecule, so it can't exceed the collisions, and methods that all reach that limit may still differ on the barrier. Tunnelling, other conformers and a weakly bound molecule's free gliding are left out, so the spread isn't the whole error. These are single steps on an ideal face, and not rates of growth.", "celsius": [150, 250, 350], "pressures_Pa": {"precursor": 10, "co-reactant": 100}}, "surfaces": {"Ru(0001)": {"is": "bare Ru(0001)", "work_function_eV": {"r²SCAN+rVV10": 5.15}}, "hydroxylated cristobalite": {"is": "α-cristobalite SiO₂(101) with 4.9 single silanols per nm²", "slab's_band_edges_from_the_vacuum_eV": {"r²SCAN+rVV10": {"highest_filled": -8.31, "lowest_empty": -1.59}, "HSE06-D3(BJ)": {"highest_filled": -9.17, "lowest_empty": -1.4}}}}, "precursor_on_the_clean_surfaces": {"Ru(0001)": {"cell": "1.01 nm², 64 atoms before the gas, 3×3 k-points and 510 eV", "doubts": ["Some of these results are doubtful; see the notes after them."], "whole_molecule": {"shortest_distances_Å": {"its Ru to the face's Ru": 2.38, "its C to the face's Ru": 2.14}, "its_most_stretched_bond": "Ru–C, by 91%", "bader_charge_of_the_bound_molecule_e": -0.54, "binding_energy_eV": {"r²SCAN+rVV10": -3.4, "rev-vdW-DF2": -2.82, "optB88-vdW": -2.79, "spread": "0.61 eV (18%)"}, "vibrations": "calculated", "desorption": {"log10_prefactor_per_second_at_250_C": 18.6, "log10_rate_constant_per_second": {"r²SCAN+rVV10": [-23.3, -15.2, -9.8], "rev-vdW-DF2": [-16.3, -9.6, -5.1], "optB88-vdW": [-16.0, -9.3, -4.9], "spread": [7.3, 5.9, 4.9]}}}, "fastest_reaction_by_r²SCAN+rVV10_at_250_C": {"equation": "Ru(PhEt)(Et-chd) → Ru(PhEt)* + Et-chd*", "doubts": ["Some of these results are doubtful; see the notes after them."], "sort": "scission of its Ru–Et-chd bond", "lengths_at_its_top_Å": {"Ru–C, parting": 2.86}, "bader_charge_of_the_gas's_atoms_at_its_end_e": -0.43, "barrier_eV": {"r²SCAN+rVV10": 1.29, "rev-vdW-DF2": 1.16, "optB88-vdW": 0.97, "spread": "0.32 eV (25%)"}, "top_eV": {"r²SCAN+rVV10": -2.11, "rev-vdW-DF2": -1.66, "optB88-vdW": -1.82, "spread": "0.45 eV (21%)"}, "reaction_energy_eV": {"r²SCAN+rVV10": -4.92, "rev-vdW-DF2": -4.2, "optB88-vdW": -4.24, "spread": "0.72 eV (15%)"}, "vibrations": "calculated", "log10_prefactor_per_second_at_250_C": 14.5, "notes_on_the_results": {"doubts": ["Its saddle is that of one stage of the reaction, and wasn't joined to the reactants and the product, so a higher one may lie on the way.", "On its path the molecule comes near its periodic image, so the values include that contact."]}}, "log10_rate_of_the_fastest_reaction_per_site_per_second": {"r²SCAN+rVV10": [-2.0, 1.2, 3.3], "rev-vdW-DF2": [-0.3, 2.5, 3.9], "optB88-vdW": [1.9, 3.9, 4.1], "spread": [3.9, 2.7, 0.8]}, "notes_on_the_results": {"doubts": ["The bound molecule comes within 2.3 Å of its periodic image, so its energy includes that contact.", "The bound molecule has a bond far longer than in the gas (Ru–C, by 91%), so it's only loosely called whole. Its binding, and the barriers that count from it, are those of a molecule that has already opened or partly come apart."]}}}, "co_reactant_on_the_clean_surface": {"Ru(0001)": {"cell": "1.01 nm², 64 atoms before the gas, 3×3 k-points and 510 eV", "doubts": ["Some of these results are doubtful; see the notes after them."], "whole_molecule": {"shortest_distances_Å": {"its H to the face's Ru": 1.7}, "its_most_stretched_bond": "H–H, by 28%", "bader_charge_of_the_bound_molecule_e": -0.07, "binding_energy_eV": {"r²SCAN+rVV10": -0.68, "rev-vdW-DF2": -0.51, "optB88-vdW": -0.43, "spread": "0.25 eV (37%)"}, "vibrations": "calculated", "desorption": {"log10_prefactor_per_second_at_250_C": 14.7, "log10_rate_constant_per_second": {"r²SCAN+rVV10": [7.1, 8.5, 9.5], "rev-vdW-DF2": [9.1, 10.2, 10.9], "optB88-vdW": [10.1, 11.0, 11.6], "spread": [3.0, 2.5, 2.1]}}}, "fastest_reaction_by_r²SCAN+rVV10_at_250_C": {"equation": "H₂ → H* + H*", "doubts": ["Some of these results are doubtful; see the notes after them."], "sort": "scission of its H–H bond", "lengths_at_its_top_Å": {"H–H, parting": 1.17}, "bader_charge_of_the_gas's_atoms_at_its_end_e": -0.56, "barrier_eV": {"r²SCAN+rVV10": 0.02, "rev-vdW-DF2": 0.03, "optB88-vdW": 0.04, "spread": "0.02 eV"}, "top_eV": {"r²SCAN+rVV10": -0.66, "rev-vdW-DF2": -0.48, "optB88-vdW": -0.38, "spread": "0.28 eV (42%)"}, "reaction_energy_eV": {"r²SCAN+rVV10": -1.38, "rev-vdW-DF2": -1.17, "optB88-vdW": -1.04, "spread": "0.34 eV (25%)"}, "vibrations": "calculated", "notes_on_the_results": {"doubts": ["By r²SCAN+rVV10 at 250 °C its H could return within a second, so its rate holds only if that H is carried off."]}}, "log10_rate_of_the_fastest_reaction_per_site_per_second": {"r²SCAN+rVV10": [6.3, 6.2, 6.2], "rev-vdW-DF2": [6.3, 6.2, 6.2], "optB88-vdW": [6.3, 6.2, 6.2], "spread": [0.0, 0.0, 0.0]}, "notes_on_the_results": {"doubts": ["The bound molecule has a bond far longer than in the gas (H–H, by 28%), so it's only loosely called whole."]}}}, "comparison": {"about": "These are calculated steps on ideal slabs, and no forecast of whether or where a film grows, even where the methods agree. A rule that we built on such steps called 22 of 50 published cases of selective deposition rightly (44%), where always saying “no selectivity” gets 25. What follows comes from the same states as the rates above. The precursor's uptake is how often an empty site gains it for at least a second. Where the bound molecule stays that long, every collision is assumed to count, less any that a calculated saddle before that state turns back. Otherwise it's the collisions times the chance of its likeliest reaction that leaves its central atom there. It has a range where a product can fall back or carry that atom off, or where the whole molecule, if it ignored its neighbours, would fill most sites but leaves within a second, as the further step that uses that state up takes a second or no time. Where r²SCAN+rVV10 has a by-product leave within that second, its calculated exit is the further step, and gives no range.", "log10_of_the_precursor's_uptake_on_Ru(0001)_over_that_on_hydroxylated cristobalite": {"r²SCAN+rVV10": ["7.5 to 14.1", "7.3 to 14.9", "7.1 to 13.4"], "rev-vdW-DF2": ["9.3 to 16.8", "8.7 to 16.5", "8.3 to 14.8"], "optB88-vdW": ["4.5 to 11.5", "4.9 to 12.4", "5.1 to 11.4"], "spread": [5.3, 4.1, 3.4]}, "at_250_C": "By r²SCAN+rVV10, on Ru(0001) the precursor binds by 3.4 eV and stays, and is assumed to be taken up at every collision, which is an upper limit, as any barrier on its way in is left out. On Ru(0001) its bound state already has a bond far longer than in the gas, and so is partly reacted. On hydroxylated cristobalite the precursor is taken up by reacting (Ru(PhEt)(Et-chd) → Ru(PhEt)* + Et-chd, with further changes of bonds), at under 10^-10 s⁻¹, or at about 10^-3 s⁻¹ if the product of another path (O–H* + Ru(PhEt)(Et-chd) → O–Ru(PhEt)(Et-chd·H)*), which can fall back, is used up at once. On hydroxylated cristobalite part of that reaction's way has no calculated top, so the rate may be too high. On hydroxylated cristobalite that reaction may have an easier way than the one that is given, so the rate may be too low. Its calculated uptake is at least tenfold faster on Ru(0001) by all 3 methods."}}